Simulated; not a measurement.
{"formula": "Fe3O2(BO3)", "space_group": "Pbam", "property": "band gap", "method": {"name": "HSE06, without phonons or spin–orbit coupling", "program": "dft", "known_error": "In our tests on 44 magnetic insulators of 3d metals, HSE06 missed the measured gap, mostly an edge of absorption, by 0.7 eV on average, and was usually too wide."}, "notes": ["Those differ slightly, which adds to the error of any difference between the runs, and can by itself fail a check.", "Whether the gap is direct is judged in the zone of the magnetic cell, which is twice as large as the crystal's primitive cell and folds its bands.", "The remaining notes are on the crystal's structure and ground state.", "r²SCAN+U can choose the wrong magnetic order, or give one to a crystal that really has none."], "caution": "The crystal's structure or ground state is in some doubt; see the notes after the results.", "structure": {"cell": {"a": 9.513, "b": 12.316, "c": 3.08}, "sites": [["Fe", "2a", 0, 0, 0], ["Fe", "2d", 0, 0.5, 0.5], ["Fe", "4g", 0.2444, 0.387, 0], ["Fe", "4h", -0.0018, 0.2261, 0.5], ["B", "4g", 0.2349, 0.638, 0], ["O", "4g", 0.1209, 0.1383, 0], ["O", "4g", 0.1598, 0.542, 0], ["O", "4g", 0.1628, 0.7352, 0], ["O", "4h", 0.1174, 0.918, 0.5], ["O", "4h", 0.1105, 0.3595, 0.5]], "relaxed_in": "r²SCAN+U (U = 2.5 eV on Fe)", "starting_structure": "a measured one from the Crystallography Open Database"}, "values": {"band_gap_eV": 1.55, "gap_type": "direct", "least_direct_gap_eV": 1.55, "sizes_of_the_largest_moments_within_atomic_spheres_μB": {"Fe": 4.01}}, "measured": ["Measured on Fe3BO5 (low-temperature charge-ordered ludwigite, doubled c, Pnma): ordered moment 3.3 μB (for Fe, 10 K, neutron powder diffraction).", "Measured on Fe3BO5 (low-temperature charge-ordered ludwigite, doubled c, Pnma): ordered moment 3.9 μB (for Fe, 10 K, neutron powder diffraction)."], "ground_state": {"method": "r²SCAN+U", "program": "dft", "energy_above_hull_meV_per_atom": 0, "band_gap_eV": 1.11, "magnetic_order": "antiferromagnetic"}, "notes_on_the_results": {"notes": ["The remaining notes are on the crystal's structure and ground state.", "The lowest calculated mixture of competing phases rests on the fitted energy of Fe, with which that metal's compounds are usually off by 0.1 eV for each of its atoms, and seldom by over 0.3. Alloys and other metal-rich compounds of Fe are left out in r²SCAN+U, and one of them might lower the mixture.", "In its magnetic order, a distortion shifts atoms by up to 0.03 Å, which is averaged out in the structure that is given."]}, "run_times": {"this_property": ["HSE06 single point (72 atoms, 8 k-points, spin-polarised): 2.3 min on 32 vCPUs (AMD EPYC).", "PBEsol+U single point, 2 runs (72 atoms, 4 k-points, spin-polarised): 33 to 62 s each on 4 vCPUs (AMD EPYC).", "PBEsol+U search for the lowest filling of the orbitals (72 atoms, 4 k-points, spin-polarised, light settings): 3.1 min on 16 vCPUs (AMD EPYC).", "HSE06 single point (72 atoms, 8 k-points, spin-polarised): 19 min on 32 vCPUs (AMD EPYC).", "Together these used 12 vCPU-hours."]}}